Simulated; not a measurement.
{"property": "hyperfine couplings of a paramagnetic defect, as ESR and ENDOR would see them", "host": "wurtzite AlN", "formula": "AlN", "defect": "Ga on a site of Al next to an interstitial N", "symbol": "Ga_Al–N_i", "charge": 2, "spin_S": "1/2", "method": "Every coupling is calculated by DFT, and not measured, in the plane-wave PAW program VASP 6.6.1 (a patched build), with the tensors as in Szász, Hornos, Marsman and Gali (Phys. Rev. B 88, 075202). Each is under its method's name: the screened hybrid HSE06; DD-PBE0, an unscreened hybrid with a share of 1/ε∞ = 0.236 of exact exchange (with ε∞ from r²SCAN in our DFT code); the meta-GGA r²SCAN; or the GGA PBEsol. With less exact exchange a trapped carrier tends to spread further. The cell has 160 sites, on r²SCAN's lattice from our DFT code, with the Γ point alone, a cutoff of 405 eV and the PAW files Al_GW, Ga_d_GW and N. The starting structure and the spin came from an earlier search over sites, shapes and spins, in r²SCAN and HSE06 in our DFT code. HSE06 relaxed it at that spin, aiming at forces under 0.05 eV/Å. Each method was then made self-consistent at that one structure and spin, from HSE06's orbitals. To show the one k-point's error, which is probably smaller in the hybrids, PBEsol was also run on a 2×2×2 Monkhorst–Pack mesh. The contact term includes VASP's perturbative term for the core's polarisation at N, which VASP finds with a GGA's potential in every method. It leaves out the frozen core's polarisation at Al and Ga. The calculation is scalar-relativistic, with no spin–orbit coupling, and so has no g shift and no orbital term. It has no vibrations either. Nuclear spins, moments and abundances are from EasySpin's table, after Stone (IAEA INDC(NDS)-0658 and 0650).", "lab_check": "For nuclei other than transition-metal guests' own, the method passed its check against 73 measured couplings of 45 centres: HSE06's median error in a coupling's size was 7%, with 65 within 30%. DD-PBE0's was 7%, r²SCAN's 10% and PBEsol's 19%. HSE06's median error in 16 measured quadrupole couplings' sizes was 8%, and 58 of 71 centres had the point group of their source's model. Signs weren't checked, and many of the measured values were read from abstracts or from others' tables. Another 8 measured centres have no finished calculation.", "known_error": "In tests in HSE06 on a few centres, the largest coupling of the atom with the most spin changed by up to 7% in a cell twice as large (5 centres, in SiC, AlN, Si₃N₄ and HfO₂), by up to 3% with a higher cutoff and finer grids (9 centres), and by under 1% when relaxed further (10). In the first two of those tests, weaker couplings changed by up to 11% and 6%. All of those were at the Γ point. For five more centres in smaller cells of InGaZnO₄, In₂O₃ and ZnO, three of them at a mean-value point, the higher cutoff and finer grids changed none by over 4%. In narrower gaps the spin reaches further, and the errors are larger: for Se⁺ in Si, in PBEsol, 512 sites on a mesh changed the nearest Si's coupling by about 20%, and a weaker one by over a factor of two. Each PAW file was tested on a few small radicals or free ions, against all-electron X2C in PySCF in the same functional, with the coupling's operator by our own code. Each isotope below has VASP's error in a for the worst test with s-like spin, and for the worst with pure p or d spin, whose a comes from polarisation alone, where there was such a test. Those errors are percentages of the all-electron HSE06 value, and a positive one lies on the side away from zero. With p or d spin, much of r²SCAN's and PBEsol's difference from HSE06 in a is this error in the core's treatment, so b and the atoms' spins compare the functionals more fairly. The field gradients weren't tested in that way. Quadrupole couplings of B, Zn, Ga, Ge and In may be somewhat off. Searching 61 defects again, with three times the random moves, found a lower state at 7 of their 183 stable charges (4%).", "definitions": "Couplings are for H = S·A·I, with the state's whole spin S, and include the sign of the isotope's magnetic moment. The isotropic part a is the contact term. The axial part b is half of the dipolar principal value of largest size, so an axial tensor has a + 2b along its axis and a − b across it. At g = 2, 28.0 MHz splits a line by 1 mT. Vzz is the electric field gradient's principal value of largest size, and η is |Vxx − Vyy|/|Vzz|. In the methods other than HSE06, b and Vzz are from the principal values whose axes lie nearest to HSE06's. An atom's spin is the net spin, in electrons, of all the space that is nearer to it than to any other atom, so a vacancy's is shared among its neighbours. The parts by angular momentum are those within its PAW sphere, which misses much of a diffuse orbital and can take in some of a neighbour's. Places are in Å from the defect's middle. They and the axes are in the Cartesian frame of the primitive cell below. A small v is a vacancy.", "notes": ["The quadrupole coupling of Al may be somewhat too small, through its PAW file."], "structure_in_HSE06": {"in_words": "One Ga lies 0.42 Å from a 4-fold site of Al, with 3 N at 1.86 to 1.87 Å. One N lies 0.75 Å from a 4-fold site of N, with 1 N at 1.18 Å and 1 Al at 1.94 Å. Those two atoms are 2.44 Å apart. Of the host's other atoms, these have drawn together: Al–N from 3.08 to 2.27 Å. Of the host's other atoms, these have drawn apart: Al–N from 1.90 to 2.94 Å.", "atoms_as_element_x_y_z_spin": ["N 0.48 -0.09 -0.80 0.57", "Ga -1.35 0.70 0.61 0.00", "N 0.87 -0.61 0.19 0.25", "N -2.61 -0.42 -0.17 0.00", "N -1.03 2.37 -0.16 0.01", "N -1.00 0.50 2.44 0.00", "Al 0.48 -0.38 -2.72 0.01", "Al 2.36 0.64 0.65 0.02", "N 2.11 0.51 -2.69 0.00", "N -1.12 0.55 -2.76 0.01"]}, "spin_on_all_atoms_by_element": {"HSE06": {"Al": 0.08, "Ga": 0.0, "N": 0.93}, "DD-PBE0": {"Al": 0.08, "Ga": 0.0, "N": 0.92}, "r²SCAN": {"Al": 0.08, "Ga": 0.0, "N": 0.92}, "PBEsol": {"Al": 0.09, "Ga": 0.0, "N": 0.91}, "PBEsol on the mesh": {"Al": 0.09, "Ga": 0.0, "N": 0.91}}, "isotopes": {"¹⁴N": {"I": "1", "γ/2π_MHz/T": 3.078, "Q_barn": 0.02044, "natural_abundance_percent": 99.632, "tests_on_radicals": {"with s-like spin": {"all_electron_a_in_HSE06_MHz": 127, "VASP's_error_percent": {"HSE06": 2, "r²SCAN": 13, "PBEsol": 5}}, "with pure p spin": {"all_electron_a_in_HSE06_MHz": 26.2, "VASP's_error_percent": {"HSE06": 6, "r²SCAN": 67, "PBEsol": 22}}, "VASP's_error_in_b_in_HSE06_percent": 3}}, "⁶⁹Ga": {"I": "3/2", "γ/2π_MHz/T": 10.248, "Q_barn": 0.171, "natural_abundance_percent": 60.108, "tests_on_radicals": {"with s-like spin": {"all_electron_a_in_HSE06_MHz": 1783, "VASP's_error_percent": {"HSE06": -1, "r²SCAN": -3, "PBEsol": 0}}, "with pure p spin": {"all_electron_a_in_HSE06_MHz": -310, "VASP's_error_percent": {"HSE06": 22, "r²SCAN": 31, "PBEsol": 5}}, "VASP's_error_in_b_in_HSE06_percent": -2}}, "²⁷Al": {"I": "5/2", "γ/2π_MHz/T": 11.103, "Q_barn": 0.1466, "natural_abundance_percent": 100.0, "tests_on_radicals": {"with s-like spin": {"all_electron_a_in_HSE06_MHz": 640, "VASP's_error_percent": {"HSE06": -1, "r²SCAN": -5, "PBEsol": 0}}, "with pure p spin": {"all_electron_a_in_HSE06_MHz": -118, "VASP's_error_percent": {"HSE06": 4, "r²SCAN": 11, "PBEsol": -4}}, "VASP's_error_in_b_in_HSE06_percent": 0}}}, "about_the_shells": "No symmetry was imposed on the runs. The approximate point group has those of the crystal's operations that keep the nearby atoms within 0.07 Å (0.2 Å in a flexible network, if its bonds match), and the main spins and their couplings within 15%, in HSE06 or on a mesh if one was run. Spins and tensors are averaged over it, since the supercell and its k-point often have less symmetry than the defect. Where they split like nuclei by more than that, the group found is too low. A shell is the nuclei of one element that lie about as far from the defect's middle and whose principal values match within about 5% of the largest, by symmetry or by chance. Its values are their mean, and its place, neighbours and axis are those of one of them. Only the defect's own atoms, those with the most spin and the most strongly coupled are given, and none that lies nearly as close to the defect's image in the next cell. The values are for one frozen structure, whose spin can be gathered on fewer atoms than ESR finds. A real centre that hops or tunnels between like distortions shows their average, and one on another of the host's sites may differ.", "approximate_point_group": "C1", "shells": [{"nucleus": "¹⁴N", "count": 1, "role": "the defect's own and the one with the most spin in HSE06", "place_Å": "0.48 -0.09 -0.80", "neighbours": "1 N at 1.18 Å and 1 Al at 1.94 Å", "spin_on_each_atom": {"HSE06": 0.571, "DD-PBE0": 0.569, "r²SCAN": 0.559, "PBEsol": 0.519, "PBEsol on the mesh": 0.519}, "spin_in_its_sphere_in_HSE06": {"s": 0.013, "p": 0.395}, "isotropic_a_MHz": {"HSE06": 20.0, "DD-PBE0": 19.2, "r²SCAN": 31.5, "PBEsol": 11.1, "PBEsol on the mesh": 11.1}, "core's_part_of_a_in_HSE06_MHz": -33.0, "axial_b_MHz": {"HSE06": 32.6, "DD-PBE0": 32.5, "r²SCAN": 32.4, "PBEsol": 28.6, "PBEsol on the mesh": 28.6}, "principal_values_in_HSE06_MHz": [85.1, -14.2, -11.1], "axis_of_b_in_HSE06": "0.41 0.87 0.26", "quadrupole_coupling_eQVzz/h_MHz": {"HSE06": 5.12, "DD-PBE0": 5.1, "r²SCAN": 4.81, "PBEsol": 4.59, "PBEsol on the mesh": 4.61}, "η_in_HSE06": 0.04}, {"nucleus": "¹⁴N", "count": 1, "role": "the defect's own", "place_Å": "0.87 -0.61 0.19", "from_the_nearest_atom_with_the_most_spin_Å": 1.18, "neighbours": "1 N at 1.18 Å and 2 Al at 1.95 to 2.00 Å", "spin_on_each_atom": {"HSE06": 0.255, "DD-PBE0": 0.255, "r²SCAN": 0.257, "PBEsol": 0.258, "PBEsol on the mesh": 0.258}, "spin_in_its_sphere_in_HSE06": {"s": 0.003, "p": 0.163}, "isotropic_a_MHz": {"HSE06": 0.58, "DD-PBE0": 0.23, "r²SCAN": 6.93, "PBEsol": -1.29, "PBEsol on the mesh": -1.35}, "core's_part_of_a_in_HSE06_MHz": -14.3, "axial_b_MHz": {"HSE06": 16.5, "DD-PBE0": 16.5, "r²SCAN": 16.2, "PBEsol": 15.1, "PBEsol on the mesh": 15.1}, "principal_values_in_HSE06_MHz": [33.7, -17.8, -14.2], "axis_of_b_in_HSE06": "0.30 0.89 0.34", "quadrupole_coupling_eQVzz/h_MHz": {"HSE06": 4.56, "DD-PBE0": 4.54, "r²SCAN": 4.22, "PBEsol": 3.8, "PBEsol on the mesh": 3.81}, "η_in_HSE06": 0.29}, {"nucleus": "⁶⁹Ga", "count": 1, "role": "the defect's own", "place_Å": "-1.35 0.70 0.61", "from_the_nearest_atom_with_the_most_spin_Å": 2.44, "neighbours": "3 N at 1.86 to 1.87 Å", "spin_on_each_atom": {"HSE06": -0.001, "DD-PBE0": -0.001, "r²SCAN": -0.001, "PBEsol": -0.001, "PBEsol on the mesh": -0.001}, "spin_in_its_sphere_in_HSE06": {"p": -0.001}, "isotropic_a_MHz": {"HSE06": 1.18, "DD-PBE0": 1.19, "r²SCAN": 5.45, "PBEsol": 1.62, "PBEsol on the mesh": 2.37}, "axial_b_MHz": {"HSE06": 0.24, "DD-PBE0": 0.25, "r²SCAN": 0.18, "PBEsol": 0.23, "PBEsol on the mesh": 0.23}, "principal_values_in_HSE06_MHz": [1.67, 1.04, 0.83], "axis_of_b_in_HSE06": "0.86 -0.34 -0.38", "quadrupole_coupling_eQVzz/h_MHz": {"HSE06": 108, "DD-PBE0": 108, "r²SCAN": 105, "PBEsol": 103, "PBEsol on the mesh": 103}, "η_in_HSE06": 0.07}, {"nucleus": "²⁷Al", "count": 1, "place_Å": "0.56 -2.50 0.61", "from_the_nearest_atom_with_the_most_spin_Å": 2.79, "neighbours": "4 N at 1.83 to 1.95 Å", "spin_on_each_atom": {"HSE06": 0.034, "DD-PBE0": 0.034, "r²SCAN": 0.034, "PBEsol": 0.036, "PBEsol on the mesh": 0.036}, "spin_in_its_sphere_in_HSE06": {"s": 0.005, "p": 0.018, "d": 0.008}, "isotropic_a_MHz": {"HSE06": 45.1, "DD-PBE0": 45.7, "r²SCAN": 51.7, "PBEsol": 53.9, "PBEsol on the mesh": 52.8}, "axial_b_MHz": {"HSE06": 8.65, "DD-PBE0": 8.68, "r²SCAN": 8.57, "PBEsol": 8.81, "PBEsol on the mesh": 8.85}, "principal_values_in_HSE06_MHz": [62.4, 36.5, 36.4], "axis_of_b_in_HSE06": "0.03 0.95 -0.31", "quadrupole_coupling_eQVzz/h_MHz": {"HSE06": 18.3, "DD-PBE0": 18.3, "r²SCAN": 17.2, "PBEsol": 16.8, "PBEsol on the mesh": 16.8}, "η_in_HSE06": 0.13}, {"nucleus": "²⁷Al", "count": 1, "place_Å": "2.36 0.64 0.65", "from_the_nearest_atom_with_the_most_spin_Å": 2.48, "neighbours": "4 N at 1.83 to 2.00 Å", "spin_on_each_atom": {"HSE06": 0.02, "DD-PBE0": 0.02, "r²SCAN": 0.02, "PBEsol": 0.023, "PBEsol on the mesh": 0.023}, "spin_in_its_sphere_in_HSE06": {"s": 0.003, "p": 0.008, "d": 0.006}, "isotropic_a_MHz": {"HSE06": 26.4, "DD-PBE0": 26.6, "r²SCAN": 31.3, "PBEsol": 30.9, "PBEsol on the mesh": 31.6}, "axial_b_MHz": {"HSE06": 5.1, "DD-PBE0": 5.12, "r²SCAN": 5.06, "PBEsol": 5.31, "PBEsol on the mesh": 5.33}, "principal_values_in_HSE06_MHz": [36.6, 21.5, 21.0], "axis_of_b_in_HSE06": "0.81 0.50 0.29", "quadrupole_coupling_eQVzz/h_MHz": {"HSE06": 21.6, "DD-PBE0": 21.6, "r²SCAN": 20.5, "PBEsol": 20.4, "PBEsol on the mesh": 20.4}, "η_in_HSE06": 0.02}, {"nucleus": "²⁷Al", "count": 1, "place_Å": "0.48 -0.38 -2.72", "from_the_nearest_atom_with_the_most_spin_Å": 1.94, "neighbours": "5 N at 1.85 to 2.27 Å", "spin_on_each_atom": {"HSE06": 0.012, "DD-PBE0": 0.012, "r²SCAN": 0.011, "PBEsol": 0.014, "PBEsol on the mesh": 0.014}, "spin_in_its_sphere_in_HSE06": {"p": 0.003, "d": 0.004}, "isotropic_a_MHz": {"HSE06": 3.81, "DD-PBE0": 4.0, "r²SCAN": 4.95, "PBEsol": 9.13, "PBEsol on the mesh": 8.71}, "axial_b_MHz": {"HSE06": 3.47, "DD-PBE0": 3.48, "r²SCAN": 3.33, "PBEsol": 3.55, "PBEsol on the mesh": 3.55}, "principal_values_in_HSE06_MHz": [10.7, 0.46, 0.21], "axis_of_b_in_HSE06": "0.06 0.07 1.00", "quadrupole_coupling_eQVzz/h_MHz": {"HSE06": 17.8, "DD-PBE0": 17.8, "r²SCAN": 16.7, "PBEsol": 16.2, "PBEsol on the mesh": 16.2}, "η_in_HSE06": 0.21}, {"nucleus": "¹⁴N", "count": 1, "place_Å": "2.12 0.52 2.46", "from_the_nearest_atom_with_the_most_spin_Å": 3.7, "neighbours": "4 Al at 1.83 to 1.90 Å", "spin_on_each_atom": {"HSE06": 0.026, "DD-PBE0": 0.027, "r²SCAN": 0.03, "PBEsol": 0.034, "PBEsol on the mesh": 0.033}, "spin_in_its_sphere_in_HSE06": {"s": 0.002, "p": 0.019}, "isotropic_a_MHz": {"HSE06": 4.58, "DD-PBE0": 4.57, "r²SCAN": 5.53, "PBEsol": 4.61, "PBEsol on the mesh": 4.57}, "core's_part_of_a_in_HSE06_MHz": -1.37, "axial_b_MHz": {"HSE06": 1.53, "DD-PBE0": 1.53, "r²SCAN": 1.69, "PBEsol": 1.8, "PBEsol on the mesh": 1.78}, "principal_values_in_HSE06_MHz": [7.63, 3.07, 3.03], "axis_of_b_in_HSE06": "0.48 0.30 0.82", "quadrupole_coupling_eQVzz/h_MHz": {"HSE06": -0.35, "DD-PBE0": -0.35, "r²SCAN": -0.36, "PBEsol": -0.3, "PBEsol on the mesh": -0.32}, "η_in_HSE06": 0.81}, {"nucleus": "¹⁴N", "count": 1, "place_Å": "0.53 -2.22 -2.68", "from_the_nearest_atom_with_the_most_spin_Å": 2.85, "neighbours": "4 Al at 1.85 to 1.91 Å", "spin_on_each_atom": {"HSE06": 0.024, "DD-PBE0": 0.025, "r²SCAN": 0.028, "PBEsol": 0.03, "PBEsol on the mesh": 0.03}, "spin_in_its_sphere_in_HSE06": {"s": 0.002, "p": 0.017}, "isotropic_a_MHz": {"HSE06": 4.31, "DD-PBE0": 4.31, "r²SCAN": 5.18, "PBEsol": 4.45, "PBEsol on the mesh": 4.52}, "core's_part_of_a_in_HSE06_MHz": -1.24, "axial_b_MHz": {"HSE06": 1.45, "DD-PBE0": 1.45, "r²SCAN": 1.61, "PBEsol": 1.65, "PBEsol on the mesh": 1.63}, "principal_values_in_HSE06_MHz": [7.2, 2.88, 2.85], "axis_of_b_in_HSE06": "-0.10 0.72 0.68", "quadrupole_coupling_eQVzz/h_MHz": {"HSE06": 0.32, "DD-PBE0": 0.32, "r²SCAN": 0.3, "PBEsol": 0.28, "PBEsol on the mesh": 0.28}, "η_in_HSE06": 0.38}], "agreement_between_methods": {"about": "Each is against HSE06. The overlap is 1 − Σ|s − s′|/Σ(|s| + |s′|) over all atoms, and is 1 where their spins are the same. The counts and the mean are over the shells above that have a principal value of 5 MHz or more in HSE06, and the mean is of the changes' sizes, in the principal value whose axis lies nearest to that of HSE06's largest. DD-PBE0 has nearly HSE06's share of exact exchange in this host, so their agreement is little test.", "DD-PBE0": {"overlap_of_the_atoms'_spins": 1.0, "shells_with_the_same_sign_of_a": "7 of 7", "same_strongest_shell": true, "mean_change_in_the_largest_principal_value_percent": 1}, "r²SCAN": {"overlap_of_the_atoms'_spins": 0.98, "shells_with_the_same_sign_of_a": "7 of 7", "same_strongest_shell": true, "mean_change_in_the_largest_principal_value_percent": 14}, "PBEsol": {"overlap_of_the_atoms'_spins": 0.95, "shells_with_the_same_sign_of_a": "6 of 7", "same_strongest_shell": false, "mean_change_in_the_largest_principal_value_percent": 18}}, "host_crystal": {"space_group": "P6_3mc", "primitive_cell_Å": ["3.1071 0.0000 0.0000", "-1.5536 2.6908 0.0000", "0.0000 0.0000 4.9789"], "supercell_matrix": [[-4, 0, 0], [1, -2, 2], [2, 5, 0]], "nearest_image_Å": 12.4}, "run_times": ["a rough start in PBEsol or PBEsol+U, an HSE06 relaxation, and the couplings in HSE06 and then in the three other methods, and in PBEsol on a mesh, in VASP (161 atoms): 5,015 s on 16 vCPUs (AMD EPYC)."]}